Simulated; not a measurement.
{"material": "amorphous SiO₂/largely crystalline HfO₂ with an oxide layer of 75% Pa and 25% Ga", "family": "dipole layers between amorphous silica and largely crystalline hafnia", "design": {"dopant": "Pa", "codopant": "Ga", "share": 25}, "added_cations_1e14_per_cm2": {"Ga": 1.81, "Pa": 5.44}, "method": "Learned potentials made this structure. NEP89 quenched the two films, and PET-MAD relaxed them, and then, with every mass set to 25 u, melted the middle of the stack at 5000 K, held it at 3200 K for 4.5 ps, cooled it to 1400 K in 9 ps and then to 100 K, and relaxed it. r²SCAN at 500 eV (PAW, Γ point, dipole correction) then relaxed it for up to 12 steps, towards 0.12 eV/Å. Atoms tagged 0 stayed where the potentials put them, and those tagged 2 moved as one body. The undoped stacks' and crystalline oxides' values were calculated beforehand in the DFT code, with the same PAW files. A threshold shift is the vacuum step of a blank, which is the same stack with a layer of HfO₂, less this stack's.", "check_against_measurements": "This method missed its check: for six elements, differences between mean shifts were 0.32 V off, where 0.25 was allowed and predicting no change gives 0.44. That supports a large change's direction, and not its size. The other quantities are unchecked. No measured shift was compared for Ga. No measured shift was compared for Pa.", "limits": "There is no silicon channel, gate metal or fixed charge, and the layer was put at the interface by hand. The potentials have no explicit long-range electrostatics. PET-MAD's energies favour large dipoles more than r²SCAN's do, so it probably exaggerates differences between layers. The slab's free faces can set its gap. The melt's height is fixed by an assumed volume for each oxide, which the added thickness mostly repeats.", "note": "This is one small glass. Its step scatters from glass to glass by 0.6 to 1.2 V, depending on the layer, so only the mean of many is a prediction. A state's shares are as the DFT code divides it among the atoms, and another division would give other shares.", "zero_of_the_shifts": "The blank only adds HfO₂ to HfO₂, which should shift nothing, yet its vacuum step lies 0.26 ± 0.05 V from that of the stack with no layer, for an unknown cause. So the zero of these shifts is unsure by about that much, and those from the blank were mostly more negative than the measured ones. This layer's mean shift is negative from the blank and positive from the stack with no layer, so the calculation doesn't show which way it moves a threshold.", "threshold_shift_of_all_cells_V": {"mean": -0.136, "standard_error": 0.065, "cells": 128, "mean_from_the_stack_with_no_layer": 0.129}, "r2SCAN": {"vacuum_step_hafnia_less_silica_eV": -1.1, "slab_gap_eV": 2.73, "highest_filled_state_shares": {"O": 0.94, "Si": 0.0, "Hf": 0.06, "Pa": 0.01, "Ga": 0.0}, "lowest_empty_state_shares": {"O": 0.13, "Si": 0.0, "Hf": 0.01, "Pa": 0.86, "Ga": 0.0}, "threshold_shift_V": -0.002, "largest_force_left_eV_per_angstrom": 0.073, "dopants": {"Ga": {"effective_coordination_number": 4.11, "oxygen_bond_angstrom": 1.865, "share_of_its_oxygens_on_Si": 0.56, "share_of_its_oxygens_on_Hf": 0.67}, "Pa": {"effective_coordination_number": 5.77, "oxygen_bond_angstrom": 2.205, "share_of_its_oxygens_on_Si": 0.23, "share_of_its_oxygens_on_Hf": 0.69}}, "Si_O_Si_bridges": 41, "oxygens_on_one_Si": 14, "O_O_bonds": 0}, "structure_from_the_learned_potentials": {"cell_angstrom": [10.5, 10.5, 29.0], "elements": "O Si O Si O O Si Si O Si O Si O O O O Si O O O O Si Si O O O Si O O O O O Si O O O O Si O O O O Si O O Si Si Si O O O Si O O Si O O O O O O Si Si O O O O O Si Si Si Si O O O O O Hf O Hf O Hf O O O O Hf O O O Hf O O O Hf Hf O O O O O Hf O O O Hf O O O O O Hf Hf Hf Hf Hf Hf O O Hf O O O O Hf Hf O Hf O O Hf O Hf O O O O Hf Hf Hf O O O O Pa O O O O O O Ga O Pa Pa Pa O Pa O O O O O Pa O O O O Ga O", "tags": "11000111100000111010100001100110101010001001010000001100100111111111110012121112111122121221121111122122122212211212212221221212222211112212121111111111111111111111111111", "positions_angstrom": [[0.396, 0.705, 18.287], [6.828, 2.081, 11.018], [5.775, 4.204, 5.299], [0.482, 7.724, 5.943], [7.397, 4.171, 7.309], [2.753, 3.773, 9.754], [5.445, 9.321, 10.658], [6.74, 9.208, 13.429], [6.866, 3.421, 12.008], [7.151, 4.893, 5.862], [1.87, 5.605, 8.178], [2.647, 4.184, 8.188], [4.549, 8.046, 6.2], [10.038, 4.964, 7.174], [6.93, 2.509, 9.432], [6.511, 5.434, 10.429], [6.302, 6.761, 9.566], [0.224, 9.252, 5.398], [7.703, 7.579, 9.344], [6.677, 8.81, 7.313], [5.386, 1.535, 11.545], [1.114, 0.074, 5.851], [10.056, 5.0, 5.543], [2.691, 8.866, 8.104], [0.391, 0.531, 7.219], [0.188, 6.995, 12.04], [2.104, 3.567, 11.236], [0.072, 7.45, 7.518], [1.223, 1.496, 5.07], [10.133, 5.906, 9.662], [0.312, 4.945, 16.132], [8.544, 4.627, 5.038], [2.645, 9.411, 9.615], [0.797, 4.043, 5.062], [1.385, 2.119, 11.272], [3.434, 2.932, 5.354], [6.685, 9.928, 9.751], [5.918, 7.465, 6.832], [4.088, 4.281, 7.453], [10.306, 6.548, 5.06], [2.877, 6.468, 12.244], [8.363, 1.619, 7.404], [0.286, 5.98, 8.199], [0.837, 4.556, 11.53], [2.669, 10.062, 5.904], [7.136, 4.988, 11.85], [9.507, 0.617, 8.026], [7.537, 9.067, 8.659], [5.611, 6.534, 8.124], [2.092, 7.518, 5.891], [8.942, 9.605, 8.131], [4.738, 3.371, 6.256], [8.044, 1.212, 11.572], [9.932, 1.318, 9.441], [7.131, 2.637, 7.794], [1.788, 3.089, 7.316], [2.05, 8.3, 10.624], [5.706, 2.26, 7.027], [6.842, 6.506, 5.894], [6.222, 8.083, 14.459], [4.074, 9.944, 10.142], [10.191, 5.64, 11.25], [0.301, 6.459, 16.799], [5.323, 7.72, 10.409], [3.275, 3.765, 12.381], [4.277, 4.042, 14.862], [0.314, 7.681, 15.77], [1.73, 0.207, 9.575], [0.619, 0.912, 10.491], [1.786, 7.631, 12.071], [1.808, 2.898, 5.678], [3.081, 8.616, 6.538], [3.596, 6.815, 14.894], [2.038, 9.08, 23.958], [7.162, 5.0, 18.349], [5.538, 9.078, 23.954], [5.511, 5.941, 20.298], [0.285, 6.788, 19.765], [7.227, 2.526, 17.707], [3.789, 2.68, 23.52], [5.941, 2.17, 15.516], [3.863, 1.669, 19.793], [3.934, 5.15, 18.093], [2.266, 8.024, 19.922], [3.791, 4.15, 22.129], [7.29, 4.148, 22.138], [4.085, 5.528, 13.508], [2.047, 6.637, 23.902], [9.899, 10.255, 14.222], [0.288, 4.152, 22.141], [7.288, 2.676, 23.524], [6.243, 5.612, 13.121], [5.538, 0.171, 20.34], [9.038, 6.636, 23.909], [1.922, 9.622, 18.733], [0.282, 1.926, 19.873], [2.205, 2.778, 19.565], [3.754, 0.096, 18.527], [1.981, 5.472, 20.305], [2.042, 3.828, 23.95], [7.292, 1.423, 21.938], [5.486, 9.51, 18.608], [3.797, 6.678, 21.943], [0.281, 1.426, 21.943], [9.034, 7.852, 20.231], [5.541, 5.267, 22.426], [0.286, 9.398, 22.144], [7.291, 6.676, 21.947], [8.807, 6.696, 14.339], [3.787, 9.398, 22.137], [9.036, 3.827, 23.958], [4.839, 7.778, 16.046], [3.613, 6.503, 19.688], [3.79, 7.929, 23.53], [10.08, 8.14, 13.97], [0.288, 7.931, 23.537], [9.038, 5.268, 22.433], [1.925, 0.357, 20.344], [5.54, 1.384, 23.89], [7.289, 7.928, 23.534], [3.787, 1.423, 21.938], [9.512, 6.312, 17.837], [7.291, 9.395, 22.139], [5.54, 6.634, 23.903], [8.844, 9.316, 18.882], [0.287, 2.68, 23.528], [8.921, 2.732, 19.756], [5.539, 0.012, 22.421], [0.29, 6.679, 21.952], [9.036, 9.079, 23.962], [2.037, 0.015, 22.426], [5.536, 3.826, 23.95], [7.481, 6.434, 19.821], [9.068, 0.226, 20.296], [0.239, 3.59, 18.429], [9.187, 5.411, 20.327], [2.037, 1.388, 23.894], [9.037, 0.015, 22.427], [7.237, 1.735, 19.842], [2.042, 5.268, 22.428], [4.019, 2.62, 17.605], [9.035, 1.385, 23.901], [5.96, 6.186, 16.171], [8.241, 8.908, 12.824], [5.605, 3.978, 17.132], [1.499, 8.514, 13.362], [0.194, 8.562, 18.57], [7.671, 4.416, 15.721], [5.671, 9.679, 16.593], [3.36, 0.953, 14.083], [0.041, 10.371, 11.556], [9.059, 0.112, 12.532], [1.598, 2.398, 16.195], [8.992, 4.017, 17.298], [4.717, 2.088, 13.583], [2.181, 3.882, 17.486], [7.203, 0.211, 18.465], [0.477, 0.537, 16.048], [8.909, 9.864, 16.764], [5.664, 9.423, 12.24], [7.035, 8.159, 18.805], [8.721, 5.297, 11.833], [1.52, 6.299, 17.886], [7.367, 0.74, 16.204], [6.86, 0.192, 14.101], [4.323, 7.865, 18.092], [1.933, 9.809, 16.643], [9.26, 1.978, 16.067], [7.24, 6.072, 14.814], [5.535, 2.78, 19.795]]}, "structure_after_r2SCAN": {"cell_angstrom": [10.5, 10.5, 29.0], "elements": "O Si O Si O O Si Si O Si O Si O O O O Si O O O O Si Si O O O Si O O O O O Si O O O O Si O O O O Si O O Si Si Si O O O Si O O Si O O O O O O Si Si O O O O O Si Si Si Si O O O O O Hf O Hf O Hf O O O O Hf O O O Hf O O O Hf Hf O O O O O Hf O O O Hf O O O O O Hf Hf Hf Hf Hf Hf O O Hf O O O O Hf Hf O Hf O O Hf O Hf O O O O Hf Hf Hf O O O O Pa O O O O O O Ga O Pa Pa Pa O Pa O O O O O Pa O O O O Ga O", "tags": "11000111100000111010100001100110101010001001010000001100100111111111110012121112111122121221121111122122122212211212212221221212222211112212121111111111111111111111111111", "positions_angstrom": [[0.734, 0.926, 17.882], [6.803, 2.147, 11.018], [5.775, 4.204, 5.299], [0.482, 7.724, 5.943], [7.397, 4.171, 7.309], [2.756, 3.746, 9.742], [5.463, 9.301, 10.641], [6.901, 9.253, 13.256], [6.819, 3.487, 12.015], [7.151, 4.893, 5.862], [1.87, 5.605, 8.178], [2.647, 4.184, 8.188], [4.549, 8.046, 6.2], [10.038, 4.964, 7.174], [6.879, 2.542, 9.425], [6.594, 5.404, 10.351], [6.335, 6.752, 9.543], [0.224, 9.252, 5.398], [7.724, 7.579, 9.322], [6.677, 8.81, 7.313], [5.395, 1.576, 11.612], [1.114, 0.074, 5.851], [10.056, 5.0, 5.543], [2.691, 8.866, 8.104], [0.391, 0.531, 7.219], [0.259, 7.022, 11.976], [2.114, 3.557, 11.223], [0.072, 7.45, 7.518], [1.223, 1.496, 5.07], [10.132, 5.888, 9.656], [0.456, 5.188, 15.873], [8.544, 4.627, 5.038], [2.668, 9.459, 9.576], [0.797, 4.043, 5.062], [1.357, 2.126, 11.289], [3.434, 2.932, 5.354], [6.702, 9.925, 9.756], [5.918, 7.465, 6.832], [4.088, 4.281, 7.453], [10.306, 6.548, 5.06], [2.927, 6.461, 12.082], [8.363, 1.619, 7.404], [0.286, 5.98, 8.199], [0.878, 4.567, 11.534], [2.669, 10.062, 5.904], [7.196, 5.023, 11.796], [9.507, 0.617, 8.026], [7.537, 9.067, 8.659], [5.611, 6.534, 8.124], [2.092, 7.518, 5.891], [8.942, 9.605, 8.131], [4.738, 3.371, 6.256], [8.107, 1.36, 11.474], [9.971, 1.369, 9.396], [7.131, 2.637, 7.794], [1.788, 3.089, 7.316], [2.042, 8.308, 10.498], [5.706, 2.26, 7.027], [6.842, 6.506, 5.894], [6.462, 8.136, 14.324], [4.107, 9.935, 10.122], [10.24, 5.651, 11.243], [0.425, 6.71, 16.523], [5.368, 7.692, 10.427], [3.315, 3.744, 12.336], [4.465, 4.169, 14.667], [0.541, 7.943, 15.536], [1.827, 0.306, 9.527], [0.66, 0.932, 10.425], [1.853, 7.642, 11.942], [1.808, 2.898, 5.678], [3.081, 8.616, 6.538], [3.799, 6.998, 14.661], [2.337, 9.329, 23.613], [7.447, 5.122, 18.051], [5.837, 9.327, 23.609], [5.821, 6.157, 19.96], [0.562, 7.069, 19.475], [7.521, 2.71, 17.342], [4.088, 2.93, 23.175], [6.022, 2.187, 15.299], [4.104, 1.892, 19.45], [4.192, 5.419, 17.798], [2.502, 8.253, 19.62], [4.09, 4.399, 21.784], [7.589, 4.398, 21.793], [4.211, 5.653, 13.348], [2.346, 6.886, 23.557], [10.014, 10.461, 14.032], [0.587, 4.402, 21.796], [7.587, 2.925, 23.179], [6.342, 5.788, 12.99], [5.818, 0.461, 19.998], [9.337, 6.885, 23.564], [2.183, 9.843, 18.372], [0.5, 2.084, 19.526], [2.427, 3.021, 19.351], [4.029, 0.334, 18.191], [2.294, 5.674, 19.915], [2.341, 4.078, 23.605], [7.591, 1.673, 21.593], [5.757, 9.745, 18.3], [4.096, 6.928, 21.598], [0.58, 1.676, 21.598], [9.3, 8.097, 19.908], [5.84, 5.517, 22.081], [0.585, 9.648, 21.799], [7.59, 6.926, 21.602], [8.99, 6.894, 14.263], [4.086, 9.647, 21.792], [9.335, 4.077, 23.613], [5.04, 7.934, 15.857], [3.921, 6.773, 19.421], [4.089, 8.179, 23.185], [10.22, 8.344, 13.785], [0.587, 8.181, 23.192], [9.337, 5.518, 22.088], [2.216, 0.58, 19.99], [5.838, 1.634, 23.545], [7.587, 8.178, 23.189], [4.086, 1.673, 21.593], [9.624, 6.568, 17.524], [7.589, 9.645, 21.794], [5.839, 6.883, 23.558], [9.097, 9.524, 18.527], [0.586, 2.93, 23.183], [9.162, 2.952, 19.456], [5.838, 0.261, 22.076], [0.589, 6.928, 21.607], [9.335, 9.329, 23.617], [2.336, 0.265, 22.082], [5.835, 4.076, 23.605], [7.793, 6.643, 19.461], [9.39, 0.465, 19.921], [0.439, 3.782, 18.163], [9.496, 5.653, 19.999], [2.336, 1.638, 23.549], [9.336, 0.265, 22.082], [7.504, 1.96, 19.498], [2.34, 5.518, 22.083], [4.146, 2.913, 17.394], [9.333, 1.635, 23.556], [6.109, 6.319, 16.036], [8.352, 8.955, 12.568], [5.837, 4.117, 17.006], [1.653, 8.615, 13.175], [0.457, 8.793, 18.249], [7.819, 4.557, 15.437], [5.919, 9.822, 16.301], [2.99, 1.276, 14.098], [0.052, 10.322, 11.395], [9.1, 0.212, 12.384], [1.798, 2.805, 16.006], [9.236, 4.194, 16.919], [4.609, 2.186, 13.597], [2.351, 4.246, 17.467], [7.463, 0.425, 18.121], [0.964, 0.928, 15.608], [9.134, 10.046, 16.464], [5.677, 9.436, 12.222], [7.277, 8.373, 18.493], [8.784, 5.275, 11.837], [1.669, 6.528, 17.595], [7.692, 0.902, 15.884], [7.109, 0.229, 13.893], [4.532, 8.121, 17.867], [2.233, 10.045, 16.298], [9.573, 2.204, 15.769], [7.39, 6.276, 14.652], [5.804, 3.039, 19.334]]}, "run_times": ["melt and quench of 2 cells with the learned potential PET-MAD, 64 runs (170 atoms): 2,707 to 6,638 s each on 4 vCPUs (AMD EPYC, Intel Xeon).", "r²SCAN relaxation, 128 runs (170 atoms): 291 to 1,567 s each on 16 vCPUs (AMD EPYC, Intel Xeon).", "HSE06 single point, 4 runs (170 atoms): 476 to 1,054 s each on 16 vCPUs (AMD EPYC, Intel Xeon)."]}